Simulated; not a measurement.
{"formula": "KSrVO4", "space_group": "P2_12_12_1", "property": "Bader charges", "method": {"name": "r²SCAN, with Bader's analysis of the density", "program": "our DFT code", "known_error": "In our tests on over 100 crystals, our DFT code's and VASP's mean charges of an element differed by 0.01 e in the median, and by about 0.3 e at most, in perchlorates, where our DFT code's match a calculation with all the electrons."}, "notes": ["Sites are numbered by element in the order of the structure's list, and are given only where an element's atoms differ by 0.05 e or more.", "A Bader charge is not an oxidation state: in a salt it's usually smaller, and in an alloy it also counts how the atoms share the space.", "Our own script averages the atoms' charges, and gives any maximum of the density on a bond between two like atoms of a non-metal or metalloid to those atoms.", "The remaining notes are on the crystal's structure and ground state.", "In a chromate or an alkali metal's vanadate, the gap in r²SCAN can be too wide, as four were by 15 to 23% in our tests."], "structure": {"cell": {"a": 5.829, "b": 7.445, "c": 9.942}, "sites": [["K", "4a", 0.0165, 0.0926, 0.4224], ["Sr", "4a", 0.0208, 0.2505, 0.8013], ["V", "4a", 0.0157, 0.5253, 0.4161], ["O", "4a", 0.0066, 0.4299, 0.5732], ["O", "4a", 0.0684, 0.7477, 0.4367], ["O", "4a", 0.2362, 0.9843, 0.1687], ["O", "4a", 0.2439, 0.443, 0.3276]], "relaxed_in": "r²SCAN", "starting_structure": "a measured one from the Crystallography Open Database"}, "values": {"mean_charges_e": {"K": 0.85, "Sr": 1.66, "V": 2.21, "O": -1.18}, "charges_of_unlike_sites_e": {"O1": -1.19, "O2": -1.15, "O3": -1.2, "O4": -1.18}, "mean_basin_volumes_Å3": {"K": 18.4, "Sr": 16.8, "V": 7.3, "O": 16.3}}, "ground_state": {"method": "r²SCAN", "program": "our DFT code", "energy_above_hull_meV_per_atom": 0, "magnetic_order": "none"}, "run_times": {"this_property": ["Our DFT code, r²SCAN single point with Bader charges (28 atoms, 90 k-points): 22 s on 16 vCPUs (AMD EPYC)."]}}